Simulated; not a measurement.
{"formula": "Cu2HgSiSe4", "space_group": "Pmn2_1", "property": "quasiparticle band gap", "method": {"name": "G₀W₀ from r²SCAN with the DFT code's correction for the incomplete basis, without phonons or spin–orbit coupling, but for the values that name the coupling", "program": "The DFT code, with the basis correction from", "known_error": "In our tests on 40 compounds of Cu, G₀W₀ from r²SCAN with the basis correction and the self-energy's diagonal alone missed 26 measured band gaps by 0.3 eV on average (by 14% in the median) and by 0.8 at worst, and was too wide in 6 and too narrow in 20. It lay from 0.19 eV below to 0.78 eV above the 14 measured optical gaps, which excitons can lower, and differed from them by 7% in the median. Spin–orbit coupling was included in those tests."}, "notes": ["For the gap with spin–orbit coupling, each band edge is moved as the coupling moves it in r²SCAN."], "values": {"band_gap_eV": 0.91, "gap_type": "direct", "valence_top_at": "Γ", "conduction_bottom_at": "Γ", "least_direct_gap_eV": 0.91, "numerical_error_eV": 0.26, "quasiparticle_weight_at_valence_top": 0.66, "quasiparticle_weight_at_conduction_bottom": 0.72, "gap_between_the_same_states_in_r²SCAN_eV": 0.3, "gap_between_the_same_states_with_bare_exchange_eV": 8.1, "band_gap_with_spin_orbit_eV": 0.89, "least_direct_gap_with_spin_orbit_eV": 0.89}, "structure": {"cell": {"a": 8.035, "b": 6.81, "c": 6.589}, "sites": [["Cu", "4b", 0.2517, 0.1738, 0], ["Hg", "2a", 0, 0.6493, 0.002], ["Si", "2a", 0, 0.3214, 0.4939], ["Se", "2a", 0, 0.2886, 0.8426], ["Se", "2a", 0, 0.6492, 0.4066], ["Se", "4b", 0.2268, 0.1574, 0.3642]], "relaxed_in": "r²SCAN", "starting_structure": "a calculated one from the Materials Project"}, "ground_state": {"method": "r²SCAN", "program": "dft", "energy_above_hull_meV_per_atom": 0, "band_gap_eV": 0.3, "band_gap_with_spin_orbit_eV": 0.28, "magnetic_order": "none"}, "notes_on_the_results": {"notes": ["On 32 k-points, with the screening and the empty bands cut off at 100 eV, G₀W₀'s gap is an unconverged 0.53 eV between the final edge states. Extrapolating the mesh, from 16 and 32 points, changes that by +0.07 eV. The DFT code's own correction for the incomplete basis, taken from two further runs on that finer mesh, one without it and one with it and with the program's own choice of bands and screening cutoff, changes it by +0.31 eV. The numerical error is about ±0.26 eV, mostly from the basis. The basis's share of that error isn't measured for this crystal, but is taken as 40% of the correction, and at least 0.25 eV.", "The compact d levels of Cu converge very slowly with the basis in GW, so where they form a band edge, the gap rests on the DFT code's correction for that basis, and may be off by a few tenths of an eV.", "Spin–orbit coupling changes r²SCAN's gap by under 0.02 eV.", "With the coupling, r²SCAN's least direct gap is 0.28 eV. Its bands are taken not to be inverted, since the states on the gap's two sides don't exchange their weights on the elements.", "As is usual, this G₀W₀ takes only the self-energy's diagonal, and linearises the quasiparticle equation. The weights Z are from the runs without the basis correction.", "The DFT code gives the quasiparticle levels and their correction for the basis, and our own scripts extrapolate them in k-points and interpolate them onto a denser mesh of k-points."]}, "run_times": {"this_property": ["G₀W₀@r²SCAN quasiparticle energies with their ground state (16 atoms, 16 k-points, 945 bands, 100 eV screening cutoff): 51 s on 16 vCPUs (AMD EPYC).", "G₀W₀@r²SCAN quasiparticle energies with their ground state (16 atoms, 32 k-points, 945 bands, 100 eV screening cutoff): 1.9 min on 60 vCPUs (Intel Xeon).", "r²SCAN single point with band energies, 2 runs (16 atoms): 33 s (48 k-points, bands at 9 k-points) and 46 s (72 k-points, bands at 7 k-points) on 4 vCPUs (AMD EPYC).", "G₀W₀@r²SCAN quasiparticle energies without the basis correction, with their ground state (16 atoms, 32 k-points, 945 bands, 100 eV screening cutoff): 15 min on 4 vCPUs (Intel Xeon).", "G₀W₀@r²SCAN quasiparticle energies with the basis correction, with their ground state (16 atoms, 32 k-points, 606 bands, 100 eV screening cutoff): 13 min on 4 vCPUs (Intel Xeon).", "r²SCAN+SOC single point with band energies, 2 runs (16 atoms, 48 k-points): 42 s (bands at 9 k-points) and 45 s (with a search for the band edges over many further k-points) on 16 vCPUs (AMD EPYC).", "Together these used 4.5 vCPU-hours."]}}